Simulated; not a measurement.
{"formula": "CsLaP4O12", "space_group": "P2_1", "property": "piezoelectric response", "method": {"name": "r²SCAN, from the Berry phases and stresses of strained cells, the Born charges and the vibrations at Γ, at 0 K", "program": "dft", "known_error": "In our tests of r²SCAN on three crystals like wurtzite, d₃₃ was 2 to 20% from the measured one, and a soft crystal's coefficients, or those whose electrons' and atoms' parts largely cancel, can be much further off."}, "notes": ["The coefficients are the independent ones of one domain, in Voigt's notation, with x along a and y in the plane of a and b. e is for a held strain, and d for a free crystal. Both change sign in the inverted crystal.", "The remaining notes are on the crystal's structure and ground state.", "The gap in r²SCAN is typically 20 to 30% too narrow, by our tests."], "structure": {"cell": {"a": 7.262, "b": 9.34, "c": 8.883, "beta": 99.41}, "sites": [["Cs", "2a", 0.173, 0.0025, 0.1777], ["La", "2a", 0.2968, 0.837, 0.6973], ["P", "2a", 0.1479, 0.4621, 0.5441], ["P", "2a", 0.1956, 0.41, 0.2278], ["P", "2a", 0.4158, 0.6111, 0.072], ["P", "2a", 0.4392, 0.2299, 0.6267], ["O", "2a", 0.0038, 0.8674, 0.8161], ["O", "2a", 0.0355, 0.8883, 0.4897], ["O", "2a", 0.1591, 0.5979, 0.6316], ["O", "2a", 0.2281, 0.4917, 0.3893], ["O", "2a", 0.2291, 0.5382, 0.1157], ["O", "2a", 0.2926, 0.3546, 0.6406], ["O", "2a", 0.3445, 0.2999, 0.2312], ["O", "2a", 0.3458, 0.0893, 0.5931], ["O", "2a", 0.3557, 0.6826, 0.924], ["O", "2a", 0.424, 0.783, 0.4676], ["O", "2a", 0.427, 0.0068, 0.9102], ["O", "2a", 0.4559, 0.7346, 0.1984]], "relaxed_in": "r²SCAN", "starting_structure": "a measured one from the Crystallography Open Database"}, "values": {"largest_longitudinal_e_C_per_m2": 0.1, "largest_longitudinal_d_pC_per_N": 1.9, "largest_shear_d_pC_per_N": 5.5, "size_of_hydrostatic_d_pC_per_N": 0.3, "largest_longitudinal_g_mV_m_per_N": 34.6, "largest_thickness_coupling_k2_percent": 0.2, "largest_shear_thickness_coupling_k2_percent": 0.7, "largest_clamped_film_e31f_C_per_m2": 0.16, "largest_harvesting_figure_GPa": 0.46, "e_C_per_m2": {"e14": -0.05, "e16": -0.08, "e21": -0.06, "e22": -0.02, "e23": 0.03, "e25": 0.01, "e34": 0.01, "e36": 0.12}, "d_pC_per_N": {"d14": -1.3, "d16": -3.0, "d21": -0.9, "d22": -0.4, "d23": 1.0, "d25": 0.7, "d34": -0.5, "d36": 5.1}, "elastic_constants_GPa": {"C11": 88.4, "C12": 32.2, "C13": 25.2, "C22": 79.5, "C23": 30.7, "C33": 70.2, "C44": 30.5, "C55": 21.4, "C66": 24.3, "C15": 2.5, "C25": 7.5, "C35": -0.9, "C46": 4.2}}, "ground_state": {"method": "r²SCAN", "program": "dft", "energy_above_hull_meV_per_atom": 0, "magnetic_order": "none"}, "notes_on_the_results": {"notes": ["The longitudinal e is largest in size along (x, y, z) = (−0.76, 0.61, 0.21), at −0.10 C/m². Of that, +0.04 comes from the electrons with the atoms held, and −0.14 from the atoms' shifts.", "A plate's most nearly longitudinal thickness vibration has a coupling k² of up to 0.2%, with the plate's normal along (x, y, z) = (−0.73, 0.63, 0.28). Along it, the static permittivity with the cell held is 6.3, and the stiffness against stretching is 76 GPa. A shear thickness vibration's k² is up to 0.7%, with the normal along (x, y, z) = (−0.93, 0.00, 0.37). Its motion is along (x, y, z) = (0.00, 1.00, 0.00), with an e of 0.09 C/m² in size and a stiffness at zero field of 22.3 GPa. The static permittivity along that normal is 6.3.", "In a film that its substrate holds in the plane, the transverse coefficient e₃₁,f, which is the charge on its faces for a stretch in the plane, is up to 0.16 C/m² in size, with the film's normal along (x, y, z) = (−0.66, 0.27, 0.70). With that normal, e₃₁,f is +0.16 C/m² for a stretch along (x, y, z) = (0.63, 0.70, 0.33), against −0.09 for one across that. Of the +0.16, −0.05 comes from the electrons with the atoms held, and +0.21 from the atoms' shifts. The harvesting figure e₃₁,f²/ε is up to 0.46 GPa, with the normal along (x, y, z) = (−0.68, 0.28, 0.67), where the film's relative permittivity is 6.4.", "In size, the largest longitudinal d is 1.9 pC/N, along (x, y, z) = (−0.73, 0.60, 0.31). The largest voltage coefficient g of a plate with electrodes on its faces, which is d over the free crystal's permittivity, both along its normal, is 34.6 mV m/N, along (x, y, z) = (−0.73, 0.61, 0.32). The largest shear coefficient of any cut is 5.5 pC/N in size, with the field along (x, y, z) = (−0.28, 0.00, 0.96), and the shear in the plane normal to the field. The hydrostatic coefficient, which is the polarisation that an equal pressure on all sides gives, is 0.3 pC/N in size. For a field along the polar axis, in whichever sense gives the larger result, the least of the three principal strain coefficients is −0.9 pC/N."]}, "run_times": {"this_property": ["r²SCAN DFPT Γ-point phonons, permittivity and Born charges with their ground state (36 atoms, 16 k-points, further k-points of its own for the field's response): 5.6 min on 16 vCPUs (Intel Xeon).", "r²SCAN single point with Berry-phase polarisation, 9 runs (36 atoms, 36 k-points): 22 to 50 s each on 16 vCPUs (Intel Xeon), summing to 5.8 min.", "Together these used 3.0 vCPU-hours."]}}